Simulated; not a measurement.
{"formula": "Rb4AcNp3O12", "space_group": "C2/m", "property": "altermagnetism and spin splitting", "method": {"name": "r²SCAN+U (U = 1 eV on Np)", "program": "dft", "known_error": "Its classing of a given order agreed with a second analysis for all 137 antiferromagnets in our tests, so it is as sure as the calculated order and structure."}, "notes": ["These values belong to the calculated collinear order, which may well not be the real one, and another order would have others.", "The values leave out spin–orbit coupling.", "The remaining notes are on the crystal's structure and ground state.", "The moments on neptunium are the spins alone, without the orbital moment, which opposes the spin and is usually as large or larger. The real moments on neptunium, and their order, may be quite different, or they may vanish.", "With spin–orbit coupling a gap in r²SCAN+U is usually too narrow, so it needn't be nearer the real one than the gap without.", "r²SCAN+U can choose the wrong magnetic order, or give one to a crystal that really has none.", "With a U, an order of the f orbitals can distort a crystal far more than it really does."], "caution": "The crystal's structure or ground state is in some doubt; see the notes after the results.", "structure": {"cell": {"a": 8.788, "b": 12.458, "c": 7.615, "beta": 125.11}, "sites": [["Rb", "2a", 0, 0, 0], ["Rb", "2b", 0, 0.5, 0], ["Rb", "4f", 0.25, 0.25, 0.5], ["Ac", "2c", 0, 0, 0.5], ["Np", "2d", 0, 0.5, 0.5], ["Np", "4e", 0.25, 0.25, 0], ["O", "4g", 0, 0.2499, 0], ["O", "4i", 0.2775, 0, 0.4967], ["O", "8j", 0.1311, 0.3691, 0.7619], ["O", "8j", 0.1382, 0.1378, 0.7755]], "relaxed_in": "r²SCAN+U (U = 1 eV on Np)", "starting_structure": "a calculated one from the Alexandria database"}, "values": {"is_altermagnet": false, "largest_spin_moment_within_a_sphere_μB": 1.67}, "ground_state": {"method": "r²SCAN+U", "program": "dft", "energy_above_hull_meV_per_atom": 29, "magnetic_order": "antiferromagnetic"}, "notes_on_the_results": {"notes": ["In the calculated order, spins are opposed in all of the Np2–Np2 pairs at 4.39 Å and in none of the Np1–Np2 pairs at 4.40 Å. An element's sites are numbered as they come in the structure. The real crystal's pattern can be another.", "It isn't an altermagnet, since a translation takes one spin's atoms to the other's, which makes the two spins' bands the same at every k-point. None of the orders that were searched is one.", "The remaining notes are on the crystal's structure and ground state.", "The crystal's structure is within 0.1 Å of space group I4/mmm.", "The crystal's relaxation began in space group Im-3m with 20 atoms in the primitive cell, and didn't keep that symmetry.", "The ground state's band edges weren't searched for again with spin–orbit coupling, so its gap with that may be too wide."]}}